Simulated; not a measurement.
{"subject": "Diffusion of Sn in place of Co, with one Co vacancy, along the Σ11 (113)[1-10] symmetric tilt boundary of CoSi2 (fluorite)", "series": ["Vacancies, alone or with a guest, diffusing along the Σ11 (113)[1-10] symmetric tilt boundary of CoSi2 (fluorite), in which the moving element changes", "Diffusion of Sn in place of Co, with one Co vacancy, along grain boundaries of CoSi2 (fluorite), in which the boundary changes"], "method": "Plane-wave PAW r²SCAN, at a cutoff of 510 eV, with no spin–orbit coupling, zero-point energy, tunnelling or entropy. The periodic cell has 180 sites and one defect, 8.4 Å from its images. Its size is fixed, as are the atoms at its second boundary, 12.1 Å away. The perfect crystal's cell has 96 sites, and meshes that are about as dense. The perfect crystal's lowest form was also relaxed in r²SCAN in a cell of 324 sites. That changes its lowest energy by -0.12 eV in r²SCAN, and the segregation energies count from there. PBEsol and RPBE take r²SCAN's change. The perfect crystal's barriers are still the smaller cell's. A learned potential proposed the defect's forms and the hops between them, some of several atoms at once, within about 4.5 Å of the boundary. An optimiser of ours then relaxed on r²SCAN's forces the forms that might be lowest, and the forms and saddles of the lowest routes, aiming at 0.03 eV/Å, on 4 k-points and with a Gaussian smearing of 0.25 eV. Those runs had no spin. It passed by those of the host's hops that the potential, corrected by the case's DFT results, put about 0.3 eV or more under their route's top. For some lesser hop it found only a path that stays under the route's top, and no saddle. Hops in which atoms pass from site to site in a ring round the cell, or that take an antisite about half its width from the rest of the defect, were left out. Each relaxed hop was traced from end to end, in steps that move no atom by more than about 1 Å, so a short one may have no points but its ends and its top. No frequencies were calculated. Each energy is a single point on 25 k-points, with a search for lower electronic states, extrapolated from a smearing of 0.15 eV. There the program solves a few k-points and interpolates to the rest, and the search's trials take a coarser mesh. The other methods are such single points on r²SCAN's deciding structures, on 25 k-points, scaled to their own volume of CoSi2: PBEsol (390 eV, lengths × 0.9993) and RPBE (390 eV, lengths × 1.0144). Lengths, charges and moments are r²SCAN's. A route is a chain of hops that carries Sn on without end, at least partly along the named direction, and its migration barrier is its highest point over that defect's lowest form. A guest and its vacancy or extra atom travel together, within about half the cell's width, so routes on which they part are left out. Of the host's atoms only Co was sent from site to site, so forms and routes with antisites weren't sought, though any that turned up count. They could raise or lower the barrier. Each migration barrier counts from the lowest state in its own cell, so where the boundary binds the mover it can have a higher one than the crystal and still carry more.", "known_errors": "In random cases without a gap, a second search, twice as hard and on another potential, changed the easiest direction's value by 0.03 eV on average (2% of the mean value), and by over 0.1 eV in 4 of 32, and the other direction's by 0.02 eV on average (1% of the mean value), and by over 0.1 eV in 3 of 32. In tests, mostly of metals' grain boundaries, a new search in a cell of about twice the area changed the easiest direction's value by 0.15 eV on average (8% of the mean value), and by over 0.1 eV in 7 of 12, and the other direction's by 0.13 eV on average (6% of the mean value), and by over 0.1 eV in 3 of 11. One ordered boundary or interface at 0 K isn't a real one, which is more disordered and has many routes. ", "lab_check": "Too few measurements could be compared to pass or fail our migration barriers in conducting compounds. The mean error of r²SCAN was 1.56 eV for 3 loosely measured activation energies of guests in films of TiN (205% of their size, with all of ours too high). Such measurements disagree widely, and a film may have open gaps between its grains.", "clean_boundary": {"method": "r²SCAN", "crystal": "fluorite", "sigma": 11, "disorientation_deg": 50.48, "energy_J_m2": 1.024, "excess_volume_A": 0.06, "roomiest_hole_radius_A": 2.29, "roomiest_hole_radius_in_the_bulk_A": 2.3, "repeat_in_coincidence_cells": 2, "found_by": "A search of 2,272 trials on interatomic potentials, ranked by the learned PET-MAD, varied the grains' slide, the boundary's number of atoms and its repeat, at the crystal's composition. r²SCAN relaxed the lowest candidates, and this is the lowest of those that ended soundly, or the simplest that ties with it."}, "doubts": ["At the boundary a lone Co vacancy's lowest route passes through antisites in r²SCAN. Those weren't sought systematically beside the guest, so the guest's barrier may be too high, and its values don't compare with that vacancy's.", "Some of these results are doubtful; see the notes after them."], "in_the_perfect_crystal": [{"defect": "Sn in place of Co, with one Co vacancy", "searched": {"PET-MAD": {"starts": 108, "forms": 42, "paths": 311}, "r²SCAN": {"forms": 4, "paths": 4, "further_tops_looked_at": 3}}, "forms": [{"form": "A", "Sn": {"neighbours_A": {"Co": [2.48, 2.48], "Si": [2.6, 2.61, 2.61, 2.65, 2.91, 3.03, 3.03]}, "next_atom_beyond_those_A": 3.37, "Voronoi_volume_A3": 17.3, "from_the_nearest_Co_site_A": 1.88, "Bader_charge_e": 0.42}, "antisites": ["Si on Co, 3.8 Å from the empty site", "Sn on Si, 2.3 Å from the empty site"], "element_of_the_empty_site": "Co", "emptiest_Co_site_before_it_was_emptied": {"neighbours_A": {"Si": [2.3, 2.3, 2.3, 2.3, 2.3, 2.3, 2.3, 2.3]}, "next_atom_beyond_those_A": 3.76, "Voronoi_volume_A3": 10.6}, "nearest_atom_to_that_site_now_A": 0.12, "Sn_to_that_A": 2.52, "host_atoms_well_off_their_sites": 1, "over_the_lowest_form_eV": {"r²SCAN": 0.0}}, {"form": "B", "Sn": {"neighbours_A": {"Si": [2.59, 2.6, 2.6, 2.6, 2.63, 2.64, 2.64, 2.64]}, "next_atom_beyond_those_A": 3.71, "Voronoi_volume_A3": 15.6, "from_the_nearest_Co_site_A": 0.01, "Bader_charge_e": -0.16}, "emptiest_Co_site_before_it_was_emptied": {"neighbours_A": {"Si": [2.3, 2.3, 2.3, 2.3, 2.3, 2.3, 2.3, 2.3]}, "next_atom_beyond_those_A": 3.76, "Voronoi_volume_A3": 10.6}, "nearest_atom_to_that_site_now_A": 1.95, "Sn_to_that_A": 3.75, "over_the_lowest_form_eV": {"r²SCAN": 1.17}}, {"form": "C", "Sn": {"neighbours_A": {"Co": [2.5, 2.52, 2.53], "Si": [2.57, 2.59, 2.59]}, "next_atom_beyond_those_A": 3.0, "Voronoi_volume_A3": 16.8, "from_the_nearest_Co_site_A": 1.78, "Bader_charge_e": 0.47}, "antisites": ["Co on Si, 2.3 Å from the empty site", "Si on Co, 3.8 Å from the empty site", "Si on Co, 3.8 Å from the empty site", "Sn on Si, 2.3 Å from the empty site"], "element_of_the_empty_site": "Co", "emptiest_Co_site_before_it_was_emptied": {"neighbours_A": {"Si": [2.3, 2.3, 2.3, 2.3, 2.3, 2.3, 2.3, 2.3]}, "next_atom_beyond_those_A": 3.76, "Voronoi_volume_A3": 10.6}, "nearest_atom_to_that_site_now_A": 0.08, "Sn_to_that_A": 2.54, "host_atoms_well_off_their_sites": 3, "over_the_lowest_form_eV": {"r²SCAN": 1.63}}], "main_hops": [{"hop": 1, "between_forms": ["C", "B"], "atoms_that_move_A": [["Si", 2.29], ["Co", 2.27], ["Si", 1.95], ["Sn", 1.78]], "Sn_at_the_top": {"neighbours_A": {"Co": [2.49], "Si": [2.58, 2.59, 2.6, 2.62, 2.63, 2.82, 2.88]}, "next_atom_beyond_those_A": 3.39, "Voronoi_volume_A3": 16.5, "Bader_charge_e": 0.12}, "top_over_its_two_ends_eV": {"r²SCAN": [1.37, 1.84]}, "top_over_the_lowest_form_eV": {"r²SCAN": 3.01}}], "lowest_route_in_any_direction": {"hops_in_a_repeat": 14, "repeat_A": 3.76, "highest_hop": 1, "migration_barrier_eV": {"r²SCAN": 3.01, "PBEsol": 2.86, "RPBE": 2.54}}}], "at_the_boundary": [{"defect": "Sn in place of Co, with one Co vacancy", "searched": {"PET-MAD": {"starts": 651, "forms": 413, "paths": 492}, "r²SCAN": {"forms": 46, "paths": 18, "further_tops_looked_at": 33}}, "forms": [{"form": "A", "Sn": {"height_A": 0.03, "neighbours_A": {"Co": [2.48, 2.49, 2.49], "Si": [2.73, 2.75, 2.82, 2.84, 2.84, 2.85]}, "next_atom_beyond_those_A": 3.66, "Voronoi_volume_A3": 18.3, "from_the_nearest_Co_site_A": 2.28}, "antisites": ["Sn on Si, 2.3 Å from the empty site"], "atoms_between_sites": ["Si"], "element_of_the_empty_site": "Co", "emptiest_Co_site_before_it_was_emptied": {"height_A": 1.31, "neighbours_A": {"Si": [2.29, 2.31, 2.32, 2.34, 2.35, 2.39, 2.47], "Co": [2.54, 2.62, 2.64, 2.73, 2.73]}, "next_atom_beyond_those_A": 3.49, "Voronoi_volume_A3": 10.9}, "nearest_atom_to_that_site_now_A": 2.14, "Sn_to_that_A": 5.73, "host_atoms_well_off_their_sites": 1, "over_the_lowest_form_eV": {"r²SCAN": 0.0}}, {"form": "B", "Sn": {"height_A": 0.03, "neighbours_A": {"Co": [2.49, 2.5, 2.57], "Si": [2.69, 2.83, 2.84, 2.85, 2.87, 2.89, 2.9]}, "next_atom_beyond_those_A": 3.61, "Voronoi_volume_A3": 17.5, "from_the_nearest_Co_site_A": 2.19}, "antisites": ["Sn on Si, 6.0 Å from the empty site"], "atoms_between_sites": ["Si"], "element_of_the_empty_site": "Co", "emptiest_Co_site_before_it_was_emptied": {"height_A": 1.31, "neighbours_A": {"Si": [2.29, 2.31, 2.32, 2.34, 2.35, 2.39, 2.47], "Co": [2.54, 2.62, 2.64, 2.73, 2.73]}, "next_atom_beyond_those_A": 3.49, "Voronoi_volume_A3": 10.9}, "nearest_atom_to_that_site_now_A": 2.12, "Sn_to_that_A": 5.76, "host_atoms_well_off_their_sites": 1, "over_the_lowest_form_eV": {"r²SCAN": 0.08}}, {"form": "C", "Sn": {"height_A": 0.01, "neighbours_A": {"Co": [2.62], "Si": [2.62, 2.7, 2.7, 2.7, 2.75, 2.8, 2.81, 2.86, 2.97]}, "next_atom_beyond_those_A": 3.63, "Voronoi_volume_A3": 16.8, "from_the_nearest_Co_site_A": 0.12, "moment_muB": -0.0}, "emptiest_Co_site_before_it_was_emptied": {"height_A": 1.31, "neighbours_A": {"Si": [2.29, 2.31, 2.32, 2.34, 2.35, 2.39, 2.47], "Co": [2.54, 2.62, 2.64, 2.73, 2.73]}, "next_atom_beyond_those_A": 3.49, "Voronoi_volume_A3": 10.9}, "nearest_atom_to_that_site_now_A": 2.22, "Sn_to_that_A": 2.73, "host_atoms_well_off_their_sites": 1, "over_the_lowest_form_eV": {"r²SCAN": 0.56}}, {"form": "D", "Sn": {"height_A": 1.4, "neighbours_A": {"Co": [2.48, 2.55, 2.56, 2.57], "Si": [2.69, 2.7, 2.74, 2.75, 2.93, 3.03, 3.11]}, "next_atom_beyond_those_A": 3.47, "Voronoi_volume_A3": 15.5, "from_the_nearest_Co_site_A": 2.09}, "antisites": ["Sn on Si, 4.4 Å from the empty site"], "atoms_between_sites": ["Si", "Si"], "element_of_the_empty_site": "Co", "emptiest_Co_site_before_it_was_emptied": {"height_A": 1.31, "neighbours_A": {"Si": [2.29, 2.31, 2.32, 2.34, 2.35, 2.39, 2.47], "Co": [2.54, 2.62, 2.64, 2.73, 2.73]}, "next_atom_beyond_those_A": 3.49, "Voronoi_volume_A3": 10.9}, "nearest_atom_to_that_site_now_A": 2.09, "Sn_to_that_A": 4.56, "host_atoms_well_off_their_sites": 1, "over_the_lowest_form_eV": {"r²SCAN": 0.8}}, {"form": "E", "Sn": {"height_A": 0.05, "neighbours_A": {"Co": [2.44], "Si": [2.57, 2.63, 2.63, 2.86, 2.88, 2.99, 3.0, 3.07, 3.09]}, "next_atom_beyond_those_A": 3.56, "Voronoi_volume_A3": 18.1, "from_the_nearest_Co_site_A": 0.2}, "emptiest_Co_site_before_it_was_emptied": {"height_A": 1.31, "neighbours_A": {"Si": [2.29, 2.31, 2.32, 2.34, 2.35, 2.39, 2.47], "Co": [2.54, 2.62, 2.64, 2.73, 2.73]}, "next_atom_beyond_those_A": 3.49, "Voronoi_volume_A3": 10.9}, "nearest_atom_to_that_site_now_A": 2.23, "Sn_to_that_A": 2.55, "host_atoms_well_off_their_sites": 1, "over_the_lowest_form_eV": {"r²SCAN": 0.83}}, {"form": "F", "Sn": {"height_A": 0.04, "neighbours_A": {"Si": [2.63, 2.7, 2.7, 2.7, 2.71, 2.84, 2.86, 2.91, 2.93]}, "next_atom_beyond_those_A": 3.65, "Voronoi_volume_A3": 17.7, "from_the_nearest_Co_site_A": 0.07}, "antisites": ["Co on Si, 6.0 Å from the empty site"], "atoms_between_sites": ["Si"], "element_of_the_empty_site": "Co", "emptiest_Co_site_before_it_was_emptied": {"height_A": 1.31, "neighbours_A": {"Si": [2.29, 2.31, 2.32, 2.34, 2.35, 2.39, 2.47], "Co": [2.54, 2.62, 2.64, 2.73, 2.73]}, "next_atom_beyond_those_A": 3.49, "Voronoi_volume_A3": 10.9}, "nearest_atom_to_that_site_now_A": 2.29, "Sn_to_that_A": 2.78, "host_atoms_well_off_their_sites": 2, "over_the_lowest_form_eV": {"r²SCAN": 2.4}}], "main_hops": [{"hop": 1, "between_forms": ["C", "D"], "atoms_that_move_A": [["Si", 3.36], ["Co", 2.77], ["Sn", 2.44], ["Si", 1.26]], "Sn_at_the_top": {"height_A": 0.35, "neighbours_A": {"Co": [2.42], "Si": [2.58, 2.59, 2.62, 2.71, 2.85, 2.94, 3.02, 3.12]}, "next_atom_beyond_those_A": 3.25, "Voronoi_volume_A3": 17.4}, "top_over_its_two_ends_eV": {"r²SCAN": [2.88, 2.65]}, "top_over_the_lowest_form_eV": {"r²SCAN": 3.45}}, {"hop": 2, "between_forms": ["E", "F"], "atoms_that_move_A": [["Co", 2.33], ["Si", 2.03]], "Co_at_the_top": {"height_A": 0.02, "neighbours_A": {"Si": [2.07, 2.28, 2.28, 2.28, 2.28], "Co": [2.34, 2.35]}, "next_atom_beyond_those_A": 2.93, "Voronoi_volume_A3": 12.1}, "top_over_its_two_ends_eV": {"r²SCAN": [2.94, 1.38]}, "top_over_the_lowest_form_eV": {"r²SCAN": 3.77}}], "lowest_route_along_[1-10]": {"highest_hop": 2, "migration_barrier_eV": {"r²SCAN": 3.77, "PBEsol": 3.59, "RPBE": 3.32}}, "lowest_route_along_[33-2]": {"highest_hop": 2, "migration_barrier_eV": {"r²SCAN": 3.77, "PBEsol": 3.59, "RPBE": 3.32}}}], "result": {"in the perfect crystal": {"migration_barrier_eV": {"r²SCAN": 3.01, "PBEsol": 2.86, "RPBE": 2.54}}, "along [1-10]": {"migration_barrier_eV": {"r²SCAN": 3.77, "PBEsol": 3.59, "RPBE": 3.32}}, "along [33-2]": {"migration_barrier_eV": {"r²SCAN": 3.77, "PBEsol": 3.59, "RPBE": 3.32}}, "segregation_energy_eV_negative_if_bound": {"r²SCAN": -1.97, "PBEsol": -1.78, "RPBE": -1.78}, "easiest_top_over_the_lowest_state_in_the_perfect_crystal_eV": {"r²SCAN": 1.8, "PBEsol": 1.81, "RPBE": 1.54}, "easiest_direction_less_the_perfect_crystal_eV": {"r²SCAN": 0.77, "PBEsol": 0.73, "RPBE": 0.78}, "agreement": "The methods agree on the sign. In r²SCAN, PBEsol and RPBE the migration barrier is higher along the boundary. They span 0.05 eV, or 6% of the largest.", "with_the_segregation_energy_counted": {"about": "That difference plus the segregation energy is the change in the activation energy of the flux that this defect carries, while it's dilute and in equilibrium with the perfect crystal. A strongly bound one soon fills its sites, and then gains less. Another defect may carry more.", "easiest_direction_less_the_perfect_crystal_eV": {"r²SCAN": -1.21, "PBEsol": -1.05, "RPBE": -1.0}, "agreement": "The methods agree on the sign. In r²SCAN, PBEsol and RPBE that flux has a lower activation energy along the boundary. They span 0.21 eV, or 17% of the largest."}, "log10_rates": {"about": "The common logarithm of (kT/h) exp(−E/kT), per second, with that migration barrier as E. The prefactor is assumed, and entropies and correlation are left out, so it may be off by a few powers of ten. It's for a defect that is already there.", "at_100_C": {"easiest direction": {"r²SCAN": -38.0, "PBEsol": -35.6, "RPBE": -31.9, "spread": 6.1}, "perfect crystal": {"r²SCAN": -27.8, "PBEsol": -25.7, "RPBE": -21.4, "spread": 6.4}}, "at_400_C": {"easiest direction": {"r²SCAN": -15.1, "PBEsol": -13.7, "RPBE": -11.7, "spread": 3.4}, "perfect crystal": {"r²SCAN": -9.4, "PBEsol": -8.3, "RPBE": -5.9, "spread": 3.5}}}}, "structures": {"of": "Sn in place of Co, with one Co vacancy, at the boundary, relaxed in r²SCAN", "cell_A": [[9.3966, 6.233, 0.0], [-5.638, 6.233, 0.0], [0.0, 0.0, 24.167]], "boundary_at_z_A": 12.08, "symbols": "Si Si Si Si Si Si Si Si Si Si Si Si Si Si Si Si Si Si Si Si Co Co Co Co Co Co Si Si Si Si Si Si Si Si Si Si Si Si Si Si Si Si Si Si Si Si Si Si Si Si Si Si Si Si Si Si Si Si Si Si Si Si Si Si Si Si Si Si Si Si Si Si Si Si Si Si Si Si Si Si Si Si Si Si Si Si Si Si Si Si Si Si Si Si Si Si Si Si Si Si Si Si Si Si Si Si Si Si Si Si Si Si Si Si Si Si Si Si Si Si Si Si Si Si Si Si Co Co Co Co Co Co Co Co Co Co Co Co Co Co Co Co Co Co Co Co Co Co Co Co Co Co Co Co Co Co Co Co Co Co Co Co Co Co Co Co Co Co Co Co Co Co Co Co Co Co Co Co Sn", "lowest_form_A": [[5.77, 3.02, 0.04], [1.75, 3.0, 0.04], [3.74, 4.72, 1.1], [7.53, 4.78, 1.14], [3.75, 0.21, 1.38], [7.53, 0.15, 1.49], [1.9, 6.19, 22.57], [3.75, 0.09, 22.69], [7.52, 4.69, 23.04], [3.75, 4.53, 23.04], [7.65, 9.26, 0.04], [3.63, 9.23, 0.04], [5.62, 10.95, 1.1], [9.41, 11.02, 1.14], [5.63, 6.44, 1.38], [9.41, 6.39, 1.49], [3.78, 12.42, 22.57], [5.63, 6.33, 22.69], [9.4, 10.92, 23.04], [5.63, 10.76, 23.04], [7.51, 2.23, 22.85], [1.81, 0.6, 24.09], [5.7, 0.65, 24.14], [9.39, 8.46, 22.85], [3.69, 6.83, 24.09], [7.58, 6.89, 24.14], [5.64, 1.8, 2.28], [1.88, 1.76, 2.28], [3.77, 3.48, 3.26], [7.51, 3.48, 3.28], [1.88, 5.18, 4.04], [5.64, 5.19, 4.05], [1.88, 0.64, 4.72], [5.63, 0.64, 4.71], [3.75, 2.31, 5.52], [7.52, 2.32, 5.54], [1.88, 4.04, 6.42], [5.63, 4.04, 6.43], [3.77, 5.72, 7.24], [7.5, 5.72, 7.23], [7.52, 1.15, 7.87], [3.76, 1.18, 7.89], [1.89, 2.88, 8.7], [5.63, 2.87, 8.7], [7.52, 4.55, 9.58], [3.76, 4.58, 9.74], [7.53, -0.1, 10.55], [3.76, 7.79, 10.89], [1.86, 1.66, 10.91], [5.65, 1.61, 10.89], [3.76, 3.26, 12.05], [5.66, 6.16, 10.55], [5.65, 1.58, 13.19], [1.86, 1.62, 13.17], [5.67, 6.12, 13.52], [1.89, 6.1, 13.54], [3.76, 4.54, 14.34], [7.52, 4.48, 14.54], [5.63, 2.8, 15.4], [1.89, 2.81, 15.39], [7.52, 1.08, 16.2], [3.76, 1.12, 16.19], [7.5, 5.65, 16.86], [3.77, 5.63, 16.87], [5.63, 3.96, 17.66], [1.89, 3.96, 17.66], [7.52, 2.22, 18.54], [3.76, 2.22, 18.55], [5.64, 0.53, 19.35], [1.87, 0.53, 19.34], [1.88, 5.07, 20.06], [5.64, 5.07, 20.06], [7.51, 3.4, 20.77], [3.76, 3.36, 20.84], [1.95, 1.63, 21.78], [5.56, 1.65, 21.8], [7.52, 8.03, 2.28], [3.76, 8.0, 2.28], [5.65, 9.71, 3.25], [9.39, 9.71, 3.27], [3.75, 11.42, 4.04], [7.52, 11.43, 4.04], [3.77, 6.87, 4.71], [7.51, 6.87, 4.72], [5.64, 8.54, 5.52], [9.39, 8.55, 5.54], [3.76, 10.27, 6.41], [7.52, 10.26, 6.4], [5.63, 11.96, 7.2], [9.41, 11.95, 7.22], [9.39, 7.41, 7.93], [5.64, 7.4, 7.94], [3.77, 9.09, 8.69], [7.51, 9.1, 8.7], [9.43, 10.78, 9.6], [5.6, 10.77, 9.6], [9.38, 6.19, 10.51], [7.49, 12.53, 10.29], [5.68, 9.45, 12.05], [7.52, 7.87, 10.89], [7.5, 11.01, 12.04], [9.35, 9.47, 12.05], [7.52, 7.82, 13.19], [3.76, 7.75, 13.2], [7.49, 12.5, 13.8], [3.74, 12.38, 13.57], [5.6, 10.71, 14.49], [9.43, 10.73, 14.5], [7.51, 9.03, 15.39], [3.77, 9.02, 15.4], [9.4, 7.34, 16.14], [5.64, 7.34, 16.14], [9.41, 11.87, 16.87], [5.63, 11.87, 16.9], [7.51, 10.18, 17.69], [3.76, 10.18, 17.67], [9.39, 8.45, 18.53], [5.65, 8.44, 18.55], [7.52, 6.77, 19.35], [3.76, 6.76, 19.35], [3.75, 11.3, 20.06], [7.53, 11.31, 20.06], [9.39, 9.63, 20.78], [5.64, 9.59, 20.84], [3.83, 7.86, 21.78], [7.44, 7.88, 21.79], [5.64, 4.11, 2.03], [1.87, 4.04, 2.05], [3.76, 1.2, 3.44], [7.52, 1.21, 3.47], [3.76, 4.62, 5.24], [7.51, 4.62, 5.25], [1.88, 1.74, 6.73], [5.63, 1.74, 6.71], [5.62, 5.15, 8.51], [1.9, 5.15, 8.49], [3.76, 2.29, 9.96], [7.52, 5.84, 12.0], [3.77, 5.64, 12.04], [3.76, 2.26, 14.12], [7.52, 2.16, 14.23], [5.62, 5.09, 15.58], [1.9, 5.09, 15.6], [5.64, 1.66, 17.36], [1.87, 1.66, 17.35], [7.51, 4.52, 18.83], [3.76, 4.51, 18.88], [3.76, 1.07, 20.6], [7.52, 1.08, 20.6], [1.85, 3.91, 22.09], [5.66, 3.96, 22.1], [7.52, 10.34, 2.02], [3.75, 10.28, 2.05], [5.64, 7.43, 3.44], [9.4, 7.44, 3.47], [5.64, 10.84, 5.22], [9.4, 10.85, 5.23], [3.77, 7.97, 6.71], [7.51, 7.97, 6.72], [7.51, 11.38, 8.43], [3.75, 11.39, 8.47], [9.4, 8.53, 9.95], [5.63, 8.51, 9.97], [1.88, 8.44, 9.86], [9.51, 11.96, 12.03], [5.5, 11.98, 12.02], [5.64, 8.47, 14.12], [9.39, 8.49, 14.14], [7.51, 11.31, 15.65], [3.75, 11.33, 15.61], [7.52, 7.89, 17.35], [3.77, 7.88, 17.37], [9.4, 10.75, 18.84], [5.64, 10.74, 18.89], [5.64, 7.3, 20.6], [9.4, 7.31, 20.6], [3.73, 10.14, 22.09], [7.54, 10.2, 22.1], [7.56, 3.35, 12.05]], "top_of_the_easiest_route_A": [[5.77, 3.02, 0.04], [1.75, 3.0, 0.04], [3.74, 4.72, 1.1], [7.53, 4.78, 1.14], [3.75, 0.21, 1.38], [7.53, 0.15, 1.49], [1.9, 6.19, 22.57], [3.75, 0.09, 22.69], [7.52, 4.69, 23.04], [3.75, 4.53, 23.04], [7.65, 9.26, 0.04], [3.63, 9.23, 0.04], [5.62, 10.95, 1.1], [9.41, 11.02, 1.14], [5.63, 6.44, 1.38], [9.41, 6.39, 1.49], [3.78, 12.42, 22.57], [5.63, 6.33, 22.69], [9.4, 10.92, 23.04], [5.63, 10.76, 23.04], [7.51, 2.23, 22.85], [1.81, 0.6, 24.09], [5.7, 0.65, 24.14], [9.39, 8.46, 22.85], [3.69, 6.83, 24.09], [7.58, 6.89, 24.14], [5.63, 1.79, 2.27], [1.89, 1.76, 2.28], [3.77, 3.47, 3.25], [7.51, 3.48, 3.26], [1.87, 5.19, 4.02], [5.64, 5.2, 4.03], [1.89, 0.64, 4.72], [5.63, 0.64, 4.7], [3.76, 2.31, 5.52], [7.51, 2.32, 5.51], [1.88, 4.04, 6.4], [5.64, 4.01, 6.35], [3.75, 5.74, 7.15], [7.56, 5.73, 7.21], [7.52, 1.19, 7.91], [3.76, 1.16, 7.9], [1.83, 2.87, 8.7], [5.67, 2.85, 8.66], [7.53, 4.59, 9.69], [3.78, 4.45, 9.33], [7.4, 0.06, 10.38], [5.71, 6.23, 10.3], [1.85, 1.68, 10.89], [5.63, 1.72, 10.91], [3.66, 2.93, 12.06], [7.4, 3.34, 12.05], [5.63, 1.67, 13.18], [1.85, 1.64, 13.19], [5.71, 6.16, 13.79], [1.76, 6.25, 13.7], [3.78, 4.38, 14.74], [7.53, 4.54, 14.4], [5.66, 2.77, 15.43], [1.82, 2.79, 15.39], [7.52, 1.11, 16.17], [3.75, 1.08, 16.18], [7.56, 5.64, 16.87], [3.75, 5.65, 16.94], [5.63, 3.92, 17.73], [1.88, 3.94, 17.68], [7.5, 2.21, 18.56], [3.75, 2.2, 18.55], [5.64, 0.52, 19.36], [1.88, 0.53, 19.34], [1.87, 5.07, 20.07], [5.65, 5.08, 20.07], [7.51, 3.4, 20.78], [3.76, 3.35, 20.85], [1.96, 1.63, 21.78], [5.55, 1.65, 21.8], [7.52, 8.03, 2.28], [3.76, 8.0, 2.27], [5.65, 9.72, 3.26], [9.39, 9.72, 3.27], [3.77, 11.42, 4.03], [7.52, 11.43, 4.04], [3.76, 6.87, 4.68], [7.52, 6.87, 4.69], [5.64, 8.56, 5.51], [9.41, 8.55, 5.52], [3.76, 10.3, 6.41], [7.52, 10.28, 6.42], [5.64, 11.96, 7.26], [9.39, 11.95, 7.23], [9.39, 7.43, 7.95], [5.64, 7.37, 7.79], [3.74, 9.14, 8.63], [7.54, 9.1, 8.65], [9.4, 10.82, 9.71], [5.63, 10.77, 9.66], [9.38, 6.17, 10.61], [7.52, 12.47, 10.5], [3.8, 8.09, 10.86], [7.47, 7.82, 10.86], [6.81, 10.3, 12.02], [9.12, 9.7, 12.04], [7.46, 7.77, 13.24], [3.79, 8.03, 13.24], [7.52, 12.42, 13.57], [3.75, 12.36, 13.47], [5.63, 10.68, 14.42], [9.4, 10.77, 14.37], [7.53, 9.02, 15.44], [3.74, 9.06, 15.46], [9.39, 7.35, 16.12], [5.64, 7.28, 16.3], [9.38, 11.86, 16.85], [5.64, 11.86, 16.84], [7.52, 10.19, 17.67], [3.76, 10.21, 17.67], [9.41, 8.44, 18.55], [5.65, 8.45, 18.57], [7.53, 6.76, 19.38], [3.75, 6.76, 19.38], [3.77, 11.3, 20.06], [7.52, 11.3, 20.06], [9.39, 9.63, 20.78], [5.64, 9.6, 20.83], [3.83, 7.86, 21.79], [7.44, 7.88, 21.8], [5.64, 4.1, 2.02], [1.87, 4.04, 2.04], [3.76, 1.2, 3.44], [7.51, 1.21, 3.46], [3.75, 4.61, 5.2], [7.52, 4.62, 5.22], [1.88, 1.75, 6.73], [5.64, 1.72, 6.71], [5.66, 5.11, 8.38], [1.87, 5.17, 8.47], [7.53, 2.33, 9.97], [3.76, 2.28, 9.9], [5.68, 8.57, 12.06], [3.75, 2.22, 14.19], [7.52, 2.28, 14.12], [5.66, 5.03, 15.7], [1.88, 5.1, 15.6], [5.64, 1.63, 17.37], [1.87, 1.65, 17.35], [7.53, 4.52, 18.85], [3.75, 4.5, 18.9], [3.76, 1.07, 20.6], [7.51, 1.08, 20.61], [1.85, 3.91, 22.09], [5.66, 3.96, 22.1], [7.52, 10.34, 2.03], [3.75, 10.28, 2.05], [5.64, 7.44, 3.43], [9.41, 7.44, 3.46], [5.64, 10.86, 5.25], [9.4, 10.86, 5.23], [3.74, 7.99, 6.68], [7.55, 7.97, 6.68], [7.53, 11.39, 8.51], [3.76, 11.42, 8.53], [9.36, 8.54, 10.0], [5.64, 8.46, 9.72], [1.78, 11.9, 12.04], [9.48, 12.11, 12.03], [5.64, 12.13, 12.0], [5.63, 8.37, 14.39], [9.35, 8.5, 14.08], [7.52, 11.31, 15.56], [3.77, 11.35, 15.54], [7.55, 7.88, 17.4], [3.73, 7.89, 17.41], [9.4, 10.75, 18.84], [5.64, 10.75, 18.86], [5.64, 7.31, 20.61], [9.41, 7.31, 20.61], [3.73, 10.14, 22.09], [7.54, 10.2, 22.1], [3.77, 5.49, 12.04]]}, "notes_on_the_results": {"doubts": ["For Sn in place of Co, with one Co vacancy, at the boundary: its lowest form has an atom on another element's site, and might come apart. Such forms weren't sought systematically, so other cells may have one that was missed. In r²SCAN, at the relaxations' settings, it lies 0.54 eV under the lowest relaxed form with none, from which its barriers would be that much lower. The relaxed hops of its routes don't pass that form, so its barriers assume equilibrium between the forms, and leaving it may take more.", "For Sn in place of Co, with one Co vacancy, at the boundary: its route along [1-10] passes a form with an atom on another element's site, and such routes weren't sought systematically.", "For Sn in place of Co, with one Co vacancy, at the boundary: its route along [33-2] passes a form with an atom on another element's site, and such routes weren't sought systematically.", "For Sn in place of Co, with one Co vacancy, in the perfect crystal: its lowest form has an atom on another element's site, and might come apart. Such forms weren't sought systematically, so other cells may have one that was missed. In r²SCAN, at the relaxations' settings, it lies 1.16 eV under the lowest relaxed form with none, from which its barriers would be that much lower.", "For Sn in place of Co, with one Co vacancy, in the perfect crystal: its route in any direction passes a form with an atom on another element's site, and such routes weren't sought systematically.", "For Sn in place of Co, with one Co vacancy, in the perfect crystal: its highest hop in any direction moves 4 atoms at once, by 8.3 Å in all, in a cell only 10.6 Å wide, so its barrier may depend on that width."]}, "run_times": ["search for forms and paths on the learned potential PET-MAD (179 atoms): 14,861 s on 16 vCPUs (Intel Xeon).", "r²SCAN relaxations of forms, paths and saddles in the DFT code, 19 runs (179 atoms): 19 to 282 s each on one H100.", "force constants on the learned potential PET-MAD, from which DFT's optimiser starts, 18 runs (179 atoms): 66 to 713 s each on 8 vCPUs (AMD EPYC, AMD EPYC 9755, Intel Xeon).", "search for forms and paths on the learned potential PET-MAD, 14 runs (95 to 179 atoms): 8 to 7,386 s each on 8 vCPUs (AMD EPYC, AMD EPYC 9755, Intel Xeon).", "r²SCAN single point, with a search for lower electronic states, in the DFT code, 11 runs (179 to 324 atoms): 54 to 87 s each on one H100.", "PBEsol stresses of the perfect crystal, for its lattice, in the DFT code (3 atoms): 6 s on 16 vCPUs (AMD EPYC).", "PBEsol single point, with a search for lower electronic states, in the DFT code, 3 runs (179 to 180 atoms): 23 to 26 s each on one H100.", "RPBE stresses of the perfect crystal, for its lattice, in the DFT code (3 atoms): 6 s on 16 vCPUs (AMD EPYC).", "RPBE single point, with a search for lower electronic states, in the DFT code, 2 runs (179 atoms): 23 to 32 s each on one H100.", "RPBE single point, with a search for lower electronic states, in the DFT code (180 atoms): 26 s on one H200.", "r²SCAN relaxations of forms, paths and saddles in the DFT code, 8 runs (95 atoms): 155 to 1,061 s each on 8 vCPUs (AMD EPYC 9755).", "r²SCAN single point, with a search for lower electronic states, in the DFT code, 6 runs (95 to 96 atoms): 340 to 724 s each on 8 vCPUs (AMD EPYC, AMD EPYC 9755).", "PBEsol single point, with a search for lower electronic states, in the DFT code, 3 runs (95 to 96 atoms): 149 to 241 s each on 8 vCPUs (AMD EPYC, AMD EPYC 9755).", "RPBE single point, with a search for lower electronic states, in the DFT code, 3 runs (95 to 96 atoms): 137 to 255 s each on 8 vCPUs (AMD EPYC, AMD EPYC 9755).", "r²SCAN relaxation (95 atoms): 104 s on 8 vCPUs (AMD EPYC 9755).", "r²SCAN relaxation (323 atoms): 12 s on one H100."]}